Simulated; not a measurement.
{"formula": "Ni3Zn2Ga", "space_group": "P4/mmm", "property": "electric field gradients and quadrupole couplings", "method": {"name": "r²SCAN", "program": "our DFT code", "known_error": "In our tests on 74 crystals, 83 quadrupole couplings of various elements lay typically 10% from the measured ones, and within 25% four times in five, though small ones can be far off."}, "notes": ["The gradients are for atoms at rest. Vzz is the tensor's principal value of largest size. A coupling is the size of eQVzz/h, for the isotope's tabulated quadrupole moment Q (Stone, IAEA, INDC(NDS)-0833, 2021). A site's number counts its element's sites in the structure's order."], "caution": "Some of these results are doubtful; see the notes after them.", "structure": {"cell": {"a": 2.707, "c": 9.578}, "sites": [["Ni", "1a", 0, 0, 0], ["Ni", "2g", 0, 0, 0.3365], ["Zn", "2h", 0.5, 0.5, 0.1654], ["Ga", "1d", 0.5, 0.5, 0.5]], "relaxed_in": "r²SCAN", "starting_structure": "a calculated one from the Alexandria database"}, "values": {"sites": {"Ni1": {"Vzz_1e21_V_per_m2": 1.57, "asymmetry": 0.0, "isotope": "61Ni", "quadrupole_coupling_size_MHz": 6.14, "highest_NQR_line_MHz": 3.07}, "Ni2": {"Vzz_1e21_V_per_m2": 1.19, "asymmetry": 0.0, "isotope": "61Ni", "quadrupole_coupling_size_MHz": 4.65, "highest_NQR_line_MHz": 2.33}, "Zn": {"Vzz_1e21_V_per_m2": -0.99, "asymmetry": 0.0, "isotope": "67Zn", "quadrupole_coupling_size_MHz": 2.91, "highest_NQR_line_MHz": 0.873}, "Ga": {"Vzz_1e21_V_per_m2": -2.68, "asymmetry": 0.0, "Vzz_axis": "along c", "isotope": "69Ga", "quadrupole_coupling_size_MHz": 11.1, "highest_NQR_line_MHz": 5.53}}}, "ground_state": {"method": "r²SCAN", "program": "our DFT code", "energy_above_hull_meV_per_atom": 14, "magnetic_order": "none"}, "notes_on_the_results": {"notes": ["By Löwdin's projections, Ga's p orbital along the axis of Vzz holds 1.04 electrons, and the two across it 0.81 each on average. These counts move charge from anions to cations, so they compare only between sites with like neighbours, and to about 0.03 electron. In our tests such counts followed large changes of a gradient, but not always those of about 10%.", "The gradient at Ni1 and Ni2 is less sure than the known error says. In our repeats of gradients over 0.3 × 10²¹ V/m² that passed our other checks, our DFT code's and VASP's sizes differed by over a quarter at 17 of 48 sites of Ni and 12 of 44 of Ir, against 4% of all others.", "At Ni1, Ni2 and Zn, a coarser mesh of k-points may change the gradient by up to a quarter, or by 0.04 × 10²¹ V/m² where it is small.", "The remaining notes are on the crystal's structure and ground state.", "Another structure of this formula, one from Alexandria in space group P-3m1, lies 9 meV per atom below the crystal."]}, "run_times": {"this_property": ["Our DFT code, r²SCAN single point with electric field gradients (6 atoms, 5,292 k-points): 12 s on 16 vCPUs (AMD EPYC).", "Our DFT code, r²SCAN single point with electric field gradients (6 atoms, 2,704 k-points): 24 s on 4 vCPUs (AMD EPYC).", "Our DFT code, r²SCAN single point (6 atoms, 1,296 k-points): 16 s on 4 vCPUs (AMD EPYC).", "Together these used 5.9 vCPU-minutes."]}}